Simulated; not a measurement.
{"formula": "FeAl3", "space_group": "P4_2/mnm", "property": "Seebeck coefficient against doping and temperature", "of": {"carriers": "holes"}, "method": {"name": "Boltzmann equation at a constant relaxation time, on r²SCAN's bands with spin–orbit coupling", "program": "The DFT code and BoltzTraP2 26.3.1", "known_error": "In our tests on 18 doped crystals with gaps under 1 eV in r²SCAN, it missed 76 measured coefficients by 24 μV/K in the median, and nine in ten by under 100."}, "notes": ["BoltzTraP2 interpolated the bands from 137 k-points that symmetry leaves distinct, and misses further points near the edges by about 2 meV.", "In an intermetallic compound of a transition metal, HSE06 can make the gap far too wide.", "The undoped values hang on the gap, and the coefficient above all on the assumption that electrons and holes have the same relaxation time.", "Each mass is that of one parabolic band with as many holes and the same conductivity or Seebeck coefficient. Those are of the holes alone, and count the undoped crystal's own among them.", "The values without an axis are for grains of all orientations side by side.", "While one sign of carrier conducts, the coefficient depends on how the relaxation time changes with energy, and not on its length. The second set of values has scattering in proportion to the density of states, which in doped crystals missed measurements by more, nearly always falling short, and sometimes had the wrong sign.", "The highest power factor is sought among the dopings of 10¹⁷ to 10²¹ per cm³ that give the coefficient the carriers' own sign, and leave the Fermi level within 0.5 eV of the gap.", "Doping only moves the Fermi level in the static crystal's bands, which is crude at 10²¹ per cm³. Phonon drag and polarons are left out, and whether the crystal can be so doped or so heated isn't calculated.", "The remaining notes are on the crystal's structure and ground state.", "r²SCAN puts the magnetic metals Cr, Fe and Co too low in energy beside many of their compounds, so one that has been made can seem unstable, most of all where that element is among its competing phases.", "In an intermetallic compound, boride, carbide or silicide of a transition metal, the gap in r²SCAN can be too wide as well as too narrow."], "caution": "Some of these results are doubtful; see the notes after them.", "values": {"net_doping_per_cm3": [1e+18, 1e+19, 1e+20, 1e+21], "seebeck_coefficient_microvolt_per_K": {"300 K": [469, 304, 126, 32], "600 K": [139, 228, 198, 65], "900 K": [89, 107, 187, 97]}, "seebeck_coefficient_with_scattering_by_density_of_states_microvolt_per_K": {"300 K": [438, 258, 85, -8], "600 K": [229, 248, 144, -2], "900 K": [167, 170, 159, 22]}, "seebeck_coefficient_by_axis_microvolt_per_K": {"a": {"300 K": [477, 313, 135, 37], "600 K": [137, 233, 210, 73], "900 K": [87, 107, 196, 106]}, "c": {"300 K": [462, 294, 116, 26], "600 K": [142, 223, 185, 53], "900 K": [91, 107, 176, 82]}}, "conductivity_over_relaxation_time_1e18_per_ohm_m_s": {"300 K": [0.048, 0.45, 4.2, 25], "600 K": [0.55, 0.71, 3.6, 23], "900 K": [2.2, 2.3, 3.7, 19]}, "conductivity_over_relaxation_time_by_axis_1e18_per_ohm_m_s": {"a": {"300 K": [0.034, 0.32, 3.2, 23], "600 K": [0.43, 0.55, 2.9, 21], "900 K": [1.9, 1.9, 3.1, 17]}, "c": {"300 K": [0.077, 0.71, 6.3, 30], "600 K": [0.79, 1.0, 5.1, 27], "900 K": [2.9, 3.0, 4.8, 22]}}, "undoped_seebeck_coefficient_microvolt_per_K": {"300 K": 181, "600 K": 125, "900 K": 87}, "undoped_seebeck_coefficient_with_scattering_by_density_of_states_microvolt_per_K": {"300 K": 348, "600 K": 224, "900 K": 166}, "undoped_seebeck_coefficient_by_axis_microvolt_per_K": {"a": {"300 K": 163, "600 K": 122, "900 K": 85}, "c": {"300 K": 198, "600 K": 128, "900 K": 89}}, "undoped_conductivity_over_relaxation_time_1e18_per_ohm_m_s": {"300 K": 0.014, "600 K": 0.54, "900 K": 2.2}, "undoped_conductivity_over_relaxation_time_by_axis_1e18_per_ohm_m_s": {"a": {"300 K": 0.01, "600 K": 0.43, "900 K": 1.8}, "c": {"300 K": 0.022, "600 K": 0.77, "900 K": 2.9}}, "undoped_carriers_of_each_sign_per_cm3": {"300 K": 2.1e+17, "600 K": 9.8e+18, "900 K": 5.3e+19}, "fermi_level_below_the_valence_band_top_eV": {"300 K": [-0.09, -0.03, 0.06, 0.26], "600 K": [-0.11, -0.09, 0.02, 0.24], "900 K": [-0.1, -0.09, -0.03, 0.2]}, "conductivity_mass_in_electron_masses": {"300 K": [0.62, 0.62, 0.67, 1.1], "600 K": [0.74, 0.74, 0.78, 1.2], "900 K": [0.97, 0.97, 1.0, 1.5]}, "seebeck_mass_in_electron_masses": {"300 K": [1.1, 1.1, 1.0, 1.1], "600 K": [1.0, 1.1, 1.1, 1.1], "900 K": [1.1, 1.1, 1.1, 1.2]}, "highest_power_factor_over_relaxation_time_1e10_W_per_m_K2_s": {"300 K": 6.8, "600 K": 15, "900 K": 21}, "doping_at_that_power_factor_per_cm3": {"300 K": 7e+19, "600 K": 2e+20, "900 K": 4e+20}, "seebeck_coefficient_at_that_power_factor_microvolt_per_K": {"300 K": 146, "600 K": 154, "900 K": 146}, "gap_of_these_bands_eV": 0.28}, "structure": {"cell": {"a": 6.239, "c": 6.265}, "sites": [["Fe", "4f", 0.1544, 0.1544, 0], ["Al", "4c", 0, 0.5, 0], ["Al", "8j", 0.344, 0.344, 0.2628]], "relaxed_in": "r²SCAN", "starting_structure": "a calculated one from the Alexandria database"}, "ground_state": {"method": "r²SCAN", "program": "dft", "energy_above_hull_meV_per_atom": 19, "magnetic_order": "none"}, "notes_on_the_results": {"notes": ["The undoped crystal's own electrons and holes change the coefficient by 10 μV/K or more up to 10¹⁸ per cm³ at 300 K, up to 10¹⁹ at 600 K and up to 10²⁰ at 900 K, and the second set's often at heavier doping and lower temperature too. Those values hang on the gap, and on giving electrons and holes the same relaxation time. HSE06 gives these bands a gap of 0.65 eV.", "The bands have a gap of 0.28 eV, against a gap of 0.28 eV without spin–orbit coupling.", "Within 0.3 eV of their top, the valence bands have maxima at A (one valley, shared by 2 bands). Valleys with a barrier of under 15 meV between them count as one."]}, "run_times": {"this_property": ["r²SCAN+SOC single point with band energies, 4 runs (16 atoms, 5×5×5 k-mesh): from 9 s (bands at 8 k-points) to 27 s (bands at 101 k-points) on 16 vCPUs (AMD EPYC), summing to 65 s.", "BoltzTraP2, band interpolation and Boltzmann transport (16 atoms, 14 bands, 137 irreducible k-points): 8 s on 4 vCPUs (AMD EPYC).", "BoltzTraP2, band interpolation and search for valleys (16 atoms, 14 bands, 137 irreducible k-points): 8 s on 4 vCPUs (AMD EPYC).", "Together these used 18 vCPU-minutes."]}}